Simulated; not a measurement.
{"formula": "SrSn2Se4", "space_group": "Fdd2", "property": "relaxed structure and ground state", "method": {"name": "PBE0", "program": "dft", "in_general": "The crystal is relaxed with density functional theory in a plane-wave PAW code, using PBE0, a hybrid functional with a quarter of exact exchange, with spin. DFT starts from a learned potential's guess (PET-MAD or PET-OMat) where that lies near the starting structure, and from the starting structure too where the guess goes far. A few collinear magnetic orders are tried wherever a moment survives, and the relaxation keeps the starting symmetry unless such an order lowers it. All this is at 0 K, for perfectly ordered crystals, without zero-point energy, spin–orbit coupling, a Hubbard U or long-range dispersion forces. Here r²SCAN relaxes each crystal first and searches its magnetic orders. PBE0 then relaxes it again on a coarser k-mesh, and its energy is corrected to the usual mesh by the change that r²SCAN shows between the two. In HSE06, where we tested it, that leaves an error of about 2 meV per atom in an insulator, and up to 20 in a metal. Where both functionals give a crystal no moments and a gap of over 0.15 eV, and r²SCAN shows that the coarser mesh displaces its structure, that is corrected in the same way.", "caveats": ["Here k is in the reciprocal axes of the conventional cell. PBE0 is meant for wide gaps. In our tests, those that it put under 5 eV were 0.5 eV too wide on average, though ZnO's and AgCl's were a little too narrow."]}, "values": {"volume_Å3_per_atom": 31.44, "density_g_per_cm3": 4.84, "formation_energy_eV_per_atom": -0.93, "band_gap_eV": 2.7, "least_direct_gap_eV": 2.73, "magnetic_order": "none"}, "structure": {"cell": {"a": 21.38, "b": 21.241, "c": 15.507}, "sites": [["Sr", "8a", 0, 0, 0], ["Sr", "8a", 0, 0, 0.4676], ["Sr", "16b", 0.0042, 0.2464, 0.9927], ["Sn", "16b", 0.057, 0.125, 0.1899], ["Sn", "16b", 0.0786, 0.3756, 0.2793], ["Sn", "16b", 0.1049, 0.374, 0.7834], ["Sn", "16b", 0.1162, 0.1256, 0.7558], ["Se", "16b", 0.0355, 0.3748, 0.5904], ["Se", "16b", 0.0318, 0.1229, 0.8715], ["Se", "16b", 0.0173, 0.1266, 0.3436], ["Se", "16b", 0.0267, 0.3786, 0.0719], ["Se", "16b", 0.1114, 0.2201, 0.655], ["Se", "16b", 0.1137, 0.0315, 0.6547], ["Se", "16b", 0.1218, 0.2184, 0.1399], ["Se", "16b", 0.1222, 0.0316, 0.1411]], "relaxed_in": "PBE0", "starting_structure": "a measured one from the Crystallography Open Database", "before_relaxation": {"space_group": "Fdd2", "cell": {"a": 21.892, "b": 21.893, "c": 13.547}, "sites": [["Sr", "8a", 0, 0, 0], ["Sr", "8a", 0, 0, 0.4948], ["Sr", "16b", 0.0018, 0.2473, 0.9958], ["Sn", "16b", 0.0683, 0.1254, 0.2067], ["Sn", "16b", 0.0741, 0.3748, 0.2785], ["Sn", "16b", 0.1127, 0.3761, 0.7489], ["Sn", "16b", 0.114, 0.1246, 0.7488], ["Se", "16b", 0.0317, 0.3755, 0.6107], ["Se", "16b", 0.0337, 0.1231, 0.8794], ["Se", "16b", 0.0359, 0.127, 0.3844], ["Se", "16b", 0.0369, 0.3743, 0.0979], ["Se", "16b", 0.1205, 0.2153, 0.6332], ["Se", "16b", 0.121, 0.0355, 0.6299], ["Se", "16b", 0.1222, 0.2156, 0.1301], ["Se", "16b", 0.1227, 0.034, 0.1329]]}}, "measured": ["The calculation began from the structure of COD 4000406 (Assoud et al., Chemistry of Materials, 2004, doi:10.1021/cm0499242)."], "notes_on_the_results": {"notes": ["Relaxed SrSn₂Se₄: space group Fdd2, 56 atoms in the primitive cell, 31.44 Å³ per atom, 4.84 g/cm³", "Neighbours: Sr1 and Sr3 have 8 Se at 3.10 to 3.60 Å [SrSe₈ triangular dodecahedron]. Sr2 has 8 Se (6 at 3.10 to 3.33 and 2 at 3.84 Å). Sn1 and Sn4 have 4 Se at 2.51 to 2.55 Å [SnSe₄ tetrahedron, angles 103 to 118°]. Sn2 and Sn3 have 4 Se (3 at 2.76 to 2.87 and 1 at 3.34 to 3.40 Å) [SnSe₄, with angles of 83 to 135°; more Se from 3.72 Å]. Se1 and Se4 have 2 Sn (1 at 2.51 and 1 at 3.34 to 3.40 Å) and 2 Sr at 3.10 Å. Se2, Se3, Se7 and Se8 have 2 Sn at 2.53 to 2.85 Å (81 to 104° apart) and 2 Sr at 3.28 to 3.58 Å. Se5 has 2 Sn at 2.55 and 2.87 Å (80° apart) and 2 Sr at 3.18 and 3.60 Å. Se6 has 2 Sn at 2.54 and 2.80 Å (82° apart) and 2 Sr at 3.22 and 3.84 Å. The shortest Sn–Sn distance is 3.49 Å and Sr–Sn 3.90 Å.", "DFT ends in this structure both from the starting structure and from a learned potential's guess. Those two relaxations were in r²SCAN, from whose result PBE0 went on.", "Formation energy: −0.930 eV per atom, from fcc Sr (space group Fm-3m), grey Sn (space group Fd-3m) and trigonal Se (space group P3_121).", "Magnetism: no moments.", "r²SCAN had relaxed the crystal to 31.23 Å³ per atom.", "Band gap (PBE0): 2.70 eV, indirect, from a point near k = (0.27, 0, 0.3) to a point near k = (0, 0, 0.38). At their nearest, the two edges' k-points lie 0.09 Å⁻¹ apart. The least direct gap is 2.73 eV, at a point near k = (0.13, 0.05, 0.29). On this structure r²SCAN's gap is 1.65 eV, and its least direct gap is 1.67 eV. Here k is in the reciprocal axes of the conventional cell. PBE0 is meant for wide gaps. In our tests, those that it put under 5 eV were 0.5 eV too wide on average, though ZnO's and AgCl's were a little too narrow."]}, "run_times": {"this_calculation": ["The learned potential PET-MAD, first guess at the structure, which DFT may not use (56 atoms): 29 s on 4 vCPUs (AMD EPYC).", "r²SCAN single point, 4 runs (56 atoms): from 37 s to 1.7 min (both of those: 2×2×2 k-mesh, spin-polarised) on 16 vCPUs (AMD EPYC), summing to 4.8 min.", "r²SCAN single point (56 atoms, 2 k-points): 26 s on 4 vCPUs (AMD EPYC).", "r²SCAN relaxation, 3 runs (56 atoms, 2×2×2 k-mesh): from 22 s (2 steps) to 2.1 min (9 steps) on 16 vCPUs, summing to 4.2 min.", "PBE0 relaxation (56 atoms, 2 k-points, 8 steps): 3.1 min on 32 vCPUs (Intel Xeon).", "r²SCAN single point with band energies, 4 runs (56 atoms, 2×2×2 k-mesh): from 79 s (bands at 13 k-points) to 6.2 min (bands at 43 k-points) on 16 vCPUs, summing to 16 min.", "PBE0 single point with band energies (56 atoms, 4 k-points, bands at 3 k-points): 13 min on 32 vCPUs (Intel Xeon).", "Together these used 15 vCPU-hours."]}}